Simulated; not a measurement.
{"formula": "Sr2YBiO6", "space_group": "Pn-3", "property": "band gap under pressure", "method": {"name": "r²SCAN, from cells of slightly less and more volume with the shape and atoms relaxed, at 0 K", "program": "dft", "known_error": "In our tests of r²SCAN on nine mostly stiff crystals without moments, the gap's dE/d ln V was on average 1.0 eV from the measured one and its dE/dP 7 meV per GPa, though a soft crystal's error per GPa can be many times that."}, "notes": ["The slopes leave out spin–orbit coupling, which can change them.", "The remaining notes are on the crystal's structure and ground state.", "The gap in r²SCAN is typically 20 to 30% too narrow, by our tests."], "caution": "Some of these results are doubtful; see the notes after them.", "structure": {"origin_choice": 2, "cell": {"a": 8.437}, "sites": [["Sr", "2a", 0.25, 0.25, 0.25], ["Sr", "6d", 0.25, 0.75, 0.75], ["Y", "4b", 0, 0, 0], ["Bi", "4c", 0.5, 0.5, 0.5], ["O", "24h", 0.0342, 0.5412, 0.7579]], "relaxed_in": "r²SCAN", "starting_structure": "a calculated one from the Materials Project"}, "values": {"gap_slope_with_pressure_meV_per_GPa": 55.2, "gap_slope_with_log_volume_eV": -7.31, "least_direct_gap_slope_with_log_volume_eV": -7.31, "hydrostatic_bulk_modulus_GPa": 132}, "ground_state": {"method": "r²SCAN", "program": "dft", "energy_above_hull_meV_per_atom": 32, "band_gap_eV": 2.91, "band_gap_with_spin_orbit_eV": 2.94, "magnetic_order": "none"}, "notes_on_the_results": {"notes": ["With 2% less and more volume (steps of 0.02 in ln V), and the shape and atoms relaxed, the pressure changes by +2.77 and −2.53 GPa, which is a bulk modulus of 132 GPa.", "The r²SCAN gap changes by +148 meV when squeezed and by −144 meV when stretched, so dE/d ln V is −7.31 eV and dE/dP is 55.2 meV per GPa.", "The gap stays direct, so the least direct gap has nearly the same slope.", "A small strain leads to a lower energy, so the structure may be unstable, and these results are for it with its symmetry kept.", "The remaining notes are on the crystal's structure and ground state.", "The crystal lies 32 meV per atom above another structure of this formula, one built by analogy with a form of Sr₂DyBiO₆, in space group P2_1/c."]}, "run_times": {"this_property": ["r²SCAN relaxation in a fixed cell, 3 runs (40 atoms, 5×5×5 k-mesh): from 25 s (1 step) to 30 s (3 steps) on 16 vCPUs (Intel Xeon), summing to 83 s.", "r²SCAN single point with band energies, 3 runs (40 atoms, 3×3×3 k-mesh, bands at 6 k-points): 10 to 16 s each on 16 vCPUs (Intel Xeon), summing to 39 s.", "Together these used 33 vCPU-minutes."]}}